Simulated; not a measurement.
{"formula": "AgBi3O6", "space_group": "Cmc2_1", "property": "band gap", "method": {"name": "HSE06, without phonons or spin–orbit coupling, but for the values that name the coupling", "program": "dft", "known_error": "In our tests HSE06 closed several narrow gaps, of up to 0.3 eV, and an optical one of 0.75 eV. A zero can also be false where the real crystal has a lower symmetry."}, "notes": ["The calculation keeps the crystal's symmetry, so it could miss a gap that needs orbitals or charges to order, or atoms to pair.", "The remaining notes are on the crystal's structure and ground state.", "r²SCAN puts Cu's and Ag's filled d levels too high, so such a compound's gap is typically 0.8 to 1.5 eV too narrow, and can close."], "values": {"band_gap_eV": 0.0, "band_gap_with_spin_orbit_eV": 0.0}, "structure": {"cell": {"a": 9.462, "b": 11.15, "c": 5.656}, "sites": [["Ag", "4a", 0, 0.1433, 0], ["Bi", "4a", 0, 0.3994, 0.4588], ["Bi", "8b", 0.1955, 0.1214, 0.5056], ["O", "4a", 0, 0.0252, 0.2909], ["O", "4a", 0, 0.2313, 0.6679], ["O", "8b", 0.1404, 0.4698, 0.7422], ["O", "8b", 0.1585, 0.2667, 0.2484]], "relaxed_in": "r²SCAN", "starting_structure": "a calculated one from the Alexandria database"}, "ground_state": {"method": "r²SCAN", "program": "dft", "energy_above_hull_meV_per_atom": 94, "band_gap_eV": 0.0, "band_gap_with_spin_orbit_eV": 0.0, "magnetic_order": "none"}, "notes_on_the_results": {"notes": ["The bands touch, cross or nearly do, so any gap is under 0.05 eV.", "The band edges aren't followed once the gap has closed, so how far the bands overlap or have crossed is unknown.", "When HSE06 is made self-consistent with spin–orbit coupling, any gap is still under 0.05 eV.", "The remaining notes are on the crystal's structure and ground state.", "Another structure of this formula, one from Alexandria in space group P2_1/c, lies 56 meV per atom below the crystal."]}, "run_times": {"this_property": ["HSE06 single point with band energies (20 atoms, 54 k-points, bands at 10 k-points): 2.4 min on 16 vCPUs (Intel Xeon).", "HSE06 single point (20 atoms, 54 k-points): 30 s on 16 vCPUs (AMD EPYC).", "HSE06+SOC single point with band energies (20 atoms, 54 k-points, bands at 3 k-points): 17 min on 16 vCPUs (Intel Xeon).", "Together these used 5.2 vCPU-hours."]}}